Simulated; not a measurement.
{"reaction": "[AlMe2(SMe)]2 → 2 AlMe2(SMe)", "what": "Splitting the dimer of (methanethiolato)dimethylaluminium, in the gas", "ligands": {"Me": "methyl", "SMe": "methanethiolato"}, "about": "Each species is calculated as one uncharged molecule in vacuum, in its lowest form found, whatever its form in a real solid, liquid or vapour. Molecules are chosen to fill series, and some have never been made.", "series": ["Splitting the dimer of MMe2(SMe), in the gas", "Splitting the dimer of Al(SMe)Z2, in the gas", "Splitting the dimer of AlMe2Z, in the gas"], "method": {"program": "The DFT code, in Gaussian basis sets, with all electrons and scalar relativity (X2C).", "structures": "Shapes, conformers and spins were searched with the learned potential OrbMol-v2. The lowest few of each spin were then relaxed in PBE0-D3(BJ), which also gave the harmonic vibrations. That used x2c-TZVPPall on C and H, and the energies' basis on other atoms.", "energies": "Single points on those structures, each with a search for lower electronic states, in x2c-TZVPPall (quadruple zeta from K on) with added diffuse functions, and with no counterpoise correction. Open shells are unrestricted, and so is a singlet where that lowers it. Each species has the spin that is lowest in ωB97M-V, which is the main method. ωB97M(2) is a double hybrid.", "CCSD(T)": "On restricted Hartree–Fock orbitals, in x2c-TZVPPall, plus MP2's change on going to x2c-QZVPPall with added diffuse functions. Hf to Hg instead have cc-pwCVTZ-PP and cc-pwCVQZ-PP, with core potentials. The valence is correlated, with any shells just under it, and the rest is frozen. It isn't extrapolated to a complete basis.", "thermal_terms": "An ideal gas at 1 bar, of rigid rotors with PBE0-D3(BJ)'s unscaled harmonic vibrations. The entropy of modes under about 100 cm⁻¹ is damped by Grimme's formula. Only one conformer counts, so entropies and free energies of floppy molecules are rough. All the methods share these terms, and the spin–orbit shift.", "charges_and_bond_orders": "Intrinsic charges and spin populations come from the DFT code's own form of intrinsic atomic orbitals, and bond orders are Wiberg–Mayer indices in similar orbitals.", "spin_orbit_coupling": "Only degenerate radicals' first-order lowering is counted, from their PBE0 orbitals, or for a free atom from the DFT code's built-in PBE atom."}, "check_against_measurements": "This reaction counts as unchecked, as the check had too few cases like it. On 20 measured enthalpies of splitting dimers (halides of Li, Na, K, Al, Ga, In, Sn and Fe, and Al2Me6), ωB97M-V is off by a mean of 5 kJ/mol (3.1%), and passes the marks that were set beforehand.", "check_of_the_search": "Of 139 random reactions that were searched again, with 2.5 times the effort and other random starts, 0 of 263 species and 2 of 32 saddles came out over 4 kJ/mol lower. The largest fall in a barrier was 41 kJ/mol (13%). The reaction enthalpies moved by a mean of 0.1 kJ/mol (0.04%). That leaves out 1 whose repeat hadn't ended.", "products_less_reactants": {"enthalpy_at_298_K_kJ_per_mol": {"ωB97M-V": 178.2, "PBE0-D3(BJ)": 190.0, "r²SCAN-D4": 182.6, "ωB97M(2)": 176.9, "CCSD(T)": 177.9}, "agreement": "The 5 values agree on its sign. They span 13 kJ/mol, or 7% of ωB97M-V's.", "its_parts_kJ_per_mol": {"ωB97M-V electronic energy": 184.4, "spin–orbit shift": 0.0, "PBE0-D3(BJ) zero-point energy": -8.1, "heating to 298 K": 2.0}, "PBE0-D3(BJ)_entropy_at_298_K_J_per_mol_K": 228, "ωB97M-V_Gibbs_energy_at_1_bar_kJ_per_mol": {"298 K": 110, "500 K": 66, "700 K": 24}, "D3(BJ)_dispersion's_part_of_PBE0's_value_kJ_per_mol": 33.1}, "ceilings_on_the_rate": {"method": "A rough ceiling, as no path was searched: the equilibrium constant, times the rate at which the two products would rejoin if every collision of hard spheres 5 Å across did so, and at most kT/h. A barrier to rejoining, a change of spin or the need to line up makes the real rate lower, perhaps by powers of ten. It's the forward rate alone, in the high-pressure limit, so a small molecule at a reactor's pressure can be far slower, and a surface far faster. The rates aren't checked against measurements, and an error of 10 kJ/mol changes one 8-fold at 300 °C. The methods share their entropies, whose error can be tenfold too, and isn't in the spread.", "200 °C": {"log10_of_the_rate_per_s": {"ωB97M-V": 1.5, "PBE0-D3(BJ)": 0.2, "r²SCAN-D4": 1.0, "ωB97M(2)": 1.6, "CCSD(T)": 1.5}, "spread_across_methods_in_powers_of_ten": 1.5, "in_ωB97M-V": {"set_by": "the products' parting", "ΔH_kJ_per_mol": 176, "log10_of_the_prefactor_of_exp(−ΔH/RT)_per_s": 20.9}}, "300 °C": {"log10_of_the_rate_per_s": {"ωB97M-V": 4.8, "PBE0-D3(BJ)": 3.7, "r²SCAN-D4": 4.4, "ωB97M(2)": 4.9, "CCSD(T)": 4.8}, "spread_across_methods_in_powers_of_ten": 1.2, "in_ωB97M-V": {"set_by": "the products' parting", "ΔH_kJ_per_mol": 174, "log10_of_the_prefactor_of_exp(−ΔH/RT)_per_s": 20.6}}, "400 °C": {"log10_of_the_rate_per_s": {"ωB97M-V": 7.0, "PBE0-D3(BJ)": 6.1, "r²SCAN-D4": 6.7, "ωB97M(2)": 7.1, "CCSD(T)": 7.1}, "spread_across_methods_in_powers_of_ten": 1.0, "in_ωB97M-V": {"set_by": "the products' parting", "ΔH_kJ_per_mol": 173, "log10_of_the_prefactor_of_exp(−ΔH/RT)_per_s": 20.4}}}, "species": [{"species": "[AlMe2(SMe)]2", "name": "(methanethiolato)dimethylaluminium dimer", "formula": "C6H18Al2S2", "spin": "singlet", "starts_relaxed": {"by the learned potential": 64, "by DFT, until clearly higher": 3}, "in_PBE0-D3(BJ)": {"bonds_to_the_centre": [{"ligand": "Me", "count": 4, "distances_Å": {"Al–C": 1.96}, "bond_order": 0.83, "relaxed_force_constant_N_per_m": 222, "ligand's_intrinsic_charge_e": -0.38}, {"ligand": "SMe", "count": 2, "binds": "bridging", "distances_Å": {"Al–S": [2.369, 2.371]}, "sum_of_those_bonds'_orders": 1.21, "ligand's_intrinsic_charge_e": -0.14}], "angles_degrees": {"C–Al–C": [125], "C–Al–S": [107, 110], "S–Al–S": [95]}, "distance_between_the_centres_Å": 3.149, "bond_order_between_the_centres": 0.06, "centre's_charge_e": {"intrinsic": 0.9, "Bader": 2.31}, "dipole_moment_D": 2.99, "highest_filled_level_eV": -7.35, "orbital_gap_eV": 6.68, "zero_point_energy_kJ_per_mol": 586.5, "entropy_at_298_K_J_per_mol_K": 584, "strongest_harmonic_infrared_bands_[cm⁻¹,km/mol]": [[324, 61], [368, 69], [713, 547], [1219, 119], [3118, 55]], "atoms_Å": "Al 0.000 0.000 0.000; C 1.948 0.205 0.048; H 2.497 -0.724 0.221; H 2.312 0.625 -0.895; H 2.236 0.902 0.841; C -1.269 1.477 -0.163; H -1.184 2.165 0.682; H -2.307 1.137 -0.202; H -1.083 2.053 -1.075; C 0.774 -2.278 2.256; S -0.709 -1.308 1.847; H 1.500 -1.619 2.728; H 1.217 -2.729 1.372; H 0.487 -3.064 2.951; Al -1.747 -2.615 0.166; C -1.177 -4.483 0.333; H -0.094 -4.623 0.345; H -1.570 -4.921 1.255; H -1.571 -5.078 -0.497; C -3.606 -2.023 0.055; H -4.092 -2.423 -0.840; H -3.698 -0.934 0.013; H -4.180 -2.364 0.921; C 0.891 -2.614 -1.817; S -0.606 -1.595 -1.643; H 0.599 -3.612 -2.135; H 1.445 -2.679 -0.884; H 1.525 -2.159 -2.574"}}, {"species": "AlMe2(SMe)", "name": "(methanethiolato)dimethylaluminium", "formula": "C3H9AlS", "spin": "singlet", "starts_relaxed": {"by the learned potential": 24, "by DFT, until clearly higher": 1}, "in_PBE0-D3(BJ)": {"bonds_to_the_centre": [{"ligand": "Me", "count": 2, "distances_Å": {"Al–C": 1.948}, "bond_order": 0.85, "relaxed_force_constant_N_per_m": 233, "ligand's_intrinsic_charge_e": -0.37}, {"ligand": "SMe", "count": 1, "distances_Å": {"Al–S": 2.186}, "bond_order": 1.07, "relaxed_force_constant_N_per_m": 214, "ligand's_intrinsic_charge_e": -0.27}], "angles_degrees": {"C–Al–C": [125], "C–Al–S": [117, 118]}, "centre's_charge_e": {"intrinsic": 1.01, "Bader": 2.27}, "dipole_moment_D": 1.7, "highest_filled_level_eV": -6.86, "orbital_gap_eV": 6.35, "zero_point_energy_kJ_per_mol": 289.2, "entropy_at_298_K_J_per_mol_K": 406, "strongest_harmonic_infrared_bands_[cm⁻¹,km/mol]": [[599, 30], [679, 47], [713, 99], [742, 172], [1218, 49]], "atoms_Å": "Al 0.000 0.000 0.000; C 1.502 0.537 -1.118; H 1.295 0.416 -2.182; H 2.398 -0.044 -0.880; H 1.756 1.588 -0.945; C 0.009 -0.021 1.952; H -0.607 0.790 2.354; H -0.402 -0.953 2.350; H 1.016 0.103 2.357; C -2.961 -1.003 0.327; S -1.830 -0.590 -1.041; H -3.029 -0.189 1.046; H -3.945 -1.169 -0.108; H -2.644 -1.911 0.835"}}], "notes_on_the_results": {"remarks": ["The dimer is bridged by 2 SMe."]}, "run_times": ["search over shapes, conformers and spins, with the learned potential OrbMol-v2, 2 runs (14 to 28 atoms): 54 to 372 s each on 4 vCPUs (AMD EPYC).", "PBE0-D3(BJ) relaxations and vibrations, in the DFT code (28 atoms): 294 s on 16 vCPUs (AMD EPYC).", "single points in four functionals, with PBE0's charges and bond orders, in the DFT code (28 atoms): 178 s on 16 vCPUs (AMD EPYC).", "PBE0-D3(BJ) relaxations and vibrations, in the DFT code (14 atoms): 119 s on 4 vCPUs (AMD EPYC).", "single points in four functionals, with PBE0's charges and bond orders, in the DFT code (14 atoms): 88 s on 4 vCPUs (AMD EPYC).", "CCSD(T) in a triple-zeta basis, and MP2 in a quadruple-zeta one, in the DFT code (28 atoms): 29 s on one H200.", "CCSD(T) in a triple-zeta basis, and MP2 in a quadruple-zeta one, in the DFT code (14 atoms): 40 s on 16 vCPUs (AMD EPYC)."]}